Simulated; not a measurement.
{"formula": "C12H19Cl3O2", "space_group": "P2_1", "property": "effective masses", "method": {"name": "r²SCAN+rVV10 without spin–orbit coupling or phonons, as the bare bands' conductivity masses, averaged over each edge's carriers at 300 K", "program": "The DFT code and BoltzTraP2 26.3.1"}, "notes": ["A carrier's mass is the harmonic mean over directions.", "The distance to the next band is the least at one k-point, among the states within 0.1 eV of the edge.", "A density-of-states mass gives the effective density of states at 300 K, and can lie under the conductivity mass where a band isn't parabolic.", "Values are capped at 50 mₑ. A heavier mass is only rough, and the interpolation's noise can make it far too light.", "Coordinates of k are in the reciprocal axes of the conventional cell.", "The remaining notes are on the crystal's structure and ground state.", "In a crystal of molecules, the gap in r²SCAN+rVV10 was typically 35 to 45% narrower than by G₀W₀ in our tests."], "structure": {"cell": {"a": 9.487, "b": 5.862, "c": 12.893, "beta": 107.02}, "sites": [["C", "2a", 0.0145, -0.0026, 0.265], ["C", "2a", 0.0373, 0.3271, 0.8262], ["C", "2a", 0.1094, 0.1203, 0.7927], ["C", "2a", 0.107, 0.5613, 0.6847], ["C", "2a", 0.1587, 0.3826, 0.0134], ["C", "2a", 0.1753, 0.3517, 0.6467], ["C", "2a", 0.2281, 0.5722, 0.494], ["C", "2a", 0.2309, 0.1875, 0.7427], ["C", "2a", 0.2942, 0.4126, 0.59], ["C", "2a", 0.2945, 0.5, 0.0937], ["C", "2a", 0.345, 0.1971, 0.5441], ["C", "2a", 0.4286, 0.528, 0.6676], ["H", "2a", 0.0223, 0.0264, 0.7336], ["H", "2a", 0.0579, 0.1476, 0.2348], ["H", "2a", 0.0516, 0.7795, 0.1406], ["H", "2a", 0.0612, 0.6785, 0.6172], ["H", "2a", 0.1067, 0.9171, 0.3259], ["H", "2a", 0.0862, 0.2639, 0.5851], ["H", "2a", 0.1304, 0.4954, 0.4373], ["H", "2a", 0.1512, 0.0061, 0.8621], ["H", "2a", 0.1964, 0.7369, 0.5197], ["H", "2a", 0.1932, 0.6551, 0.7448], ["H", "2a", 0.2519, 0.1103, 0.4873], ["H", "2a", 0.2763, 0.0329, 0.7177], ["H", "2a", 0.3086, 0.6057, 0.45], ["H", "2a", 0.321, 0.2679, 0.8054], ["H", "2a", 0.4006, 0.0762, 0.6072], ["H", "2a", 0.4003, 0.6897, 0.6985], ["H", "2a", 0.423, 0.244, 0.4999], ["H", "2a", 0.4816, 0.42, 0.7369], ["H", "2a", 0.5109, 0.5642, 0.6256], ["O", "2a", 0.0832, 0.2478, 0.0432], ["O", "2a", 0.1492, 0.4449, 0.9139], ["Cl", "2a", 0.2926, 0.4577, 0.2289], ["Cl", "2a", 0.2983, 0.7963, 0.0677], ["Cl", "2a", 0.4524, 0.3644, 0.0723]], "relaxed_in": "r²SCAN+rVV10", "starting_structure": "a measured one from the Crystallography Open Database"}, "values": {"electron_mass_mₑ": 12, "electron_masses_by_direction_mₑ": {"along b": 5.5, "along a": 16, "normal to the ab plane": "over 50"}, "electron_density_of_states_mass_mₑ": 11, "effective_density_of_conduction_states_at_300_K_per_cm3": 8.8e+20, "conduction_bottom_at": "near k = (0.49, 0.26, −0.04)", "distance_to_the_next_conduction_band_eV": 0.0, "hole_mass_mₑ": 26, "hole_masses_by_direction_mₑ": {"along [10−1]": 13, "along b": 28, "at 17° from [101]": "over 50"}, "hole_density_of_states_mass_mₑ": 17, "effective_density_of_valence_states_at_300_K_per_cm3": 1.7e+21, "valence_top_at": "near k = (0, 0.3, 0.5)", "distance_to_the_next_valence_band_eV": 0.0}, "ground_state": {"method": "r²SCAN+rVV10", "program": "dft", "energy_above_hull_meV_per_atom": 145, "magnetic_order": "none"}, "notes_on_the_results": {"notes": ["Electrons, whose edge lies at a point near k = (0.49, 0.26, −0.04): 5.48 mₑ along b, 16.4 along a and 480 normal to the ab plane, with a harmonic mean of 12.2. Their density-of-states mass, with all bands and valleys, is 10.7 mₑ. At the edge's own wavevector, the next band lies 0.28 eV higher. Among the states within 0.1 eV of the edge, that vertical distance falls to zero.", "Holes, whose edge lies at a point near k = (0, 0.3, 0.5): 13.4 mₑ along [10−1], 28.5 along b and 130 at 17° from [101], with a harmonic mean of 25.6. Their density-of-states mass, with all bands and valleys, is 16.8 mₑ. At the edge's own wavevector, the next band lies 0.07 eV lower. Among the states within 0.1 eV of the edge, that vertical distance falls to zero.", "The remaining notes are on the crystal's structure and ground state.", "Its volume ends 5% smaller than in the measured structure from which it began. The calculation leaves out thermal and zero-point expansion."], "on_the_method": {"known_error": "We have no test on crystals of molecules or on bands as narrow as its electrons' and holes', whose masses depend strongly on the functional, and whose real carriers often hop as small polarons."}}, "run_times": {"this_property": ["r²SCAN+rVV10 single point with band energies, 7 runs (72 atoms, 18 k-points): from 10 s (bands at 5 k-points) to 4.6 min (bands at 320 k-points) on 16 vCPUs (Intel Xeon), summing to 14 min.", "BoltzTraP2, band interpolation and Boltzmann transport (72 atoms, 12 bands, 324 irreducible k-points): 8 s on 4 vCPUs (AMD EPYC).", "Together these used 3.7 vCPU-hours."]}}